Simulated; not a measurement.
{"formula": "SrSnS2", "space_group": "Pmc2_1", "property": "band gap", "method": {"name": "HSE06, without phonons or spin–orbit coupling, but for the values that name the coupling", "program": "dft", "known_error": "In our tests on 27 semiconductors to which it gave under 1 eV, HSE06 missed the measured gap by 0.2 eV on average."}, "notes": ["The change that spin–orbit coupling makes to the gap is from HSE06 made self-consistent with it.", "Coordinates of k are in the reciprocal axes of the conventional cell."], "values": {"band_gap_eV": 0.88, "gap_type": "direct", "valence_top_at": "zone-boundary point k = (0, 0.5, 0)", "conduction_bottom_at": "zone-boundary point k = (0, 0.5, 0)", "least_direct_gap_eV": 0.88, "band_gap_with_spin_orbit_eV": 0.87, "least_direct_gap_with_spin_orbit_eV": 0.87}, "structure": {"cell": {"a": 4.21, "b": 4.154, "c": 11.487}, "sites": [["Sr", "2a", 0, 0.1805, 0], ["Sn", "2b", 0.5, 0.3737, 0.2375], ["S", "2a", 0, 0.2282, 0.7315], ["S", "2b", 0.5, 0.3173, 0.4535]], "relaxed_in": "r²SCAN+rVV10", "starting_structure": "a calculated one from the Open Quantum Materials Database"}, "ground_state": {"method": "r²SCAN+rVV10", "program": "dft", "energy_above_hull_meV_per_atom": 18, "band_gap_eV": 0.66, "band_gap_with_spin_orbit_eV": 0.65, "magnetic_order": "none"}, "notes_on_the_results": {"notes": ["The valence bands are as high at the zone-boundary point k = (0.5, 0, 0), to within 0.01 eV.", "The remaining notes are on the crystal's structure and ground state.", "The crystal lies 18 meV per atom above another structure of this formula, one built by analogy with a form of BaSnS₂, in space group P2_1/c."]}, "run_times": {"this_property": ["HSE06 single point with band energies, 2 runs (8 atoms): 16 s (18 k-points, bands at 2 k-points) and 22 s (96 k-points, bands at 4 k-points) on 16 vCPUs.", "HSE06+SOC single point with band energies (8 atoms, 18 k-points, bands at 2 k-points): 64 s on 16 vCPUs (Intel Xeon).", "Together these used 27 vCPU-minutes."]}}